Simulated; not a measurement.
{"formula": "KBi4F13", "space_group": "I-4", "property": "point defect", "of": {"defect": "interstitial H"}, "method": {"name": "DD-RSH-CAM supercell at one k-point, with the atoms held where r²SCAN left them after a search in PBEsol, and corrected for its size", "program": "VASP 6.6.1, with our DFT code for the band gap and the permittivities, and pydefect 0.10.1 for the correction", "known_error": "Hydrogen's levels were 0.13 eV from measured ones on average in eight semiconductors, though in wide gaps it came out deep where a shallow state is also seen."}, "notes": ["Charges from +1 to −1 were calculated, in a supercell of 72 atoms whose images lie 11.1 Å apart. There, at one mean-value k-point, away from Γ, VASP relaxed twelve defect structures with PBEsol, and then, with r²SCAN, the best at each charge that the defect held. A relaxation stops, often at its first step in the second functional, once it is predicted to gain under 4 meV more in the first or 8 meV in the second, and that gain is counted. One that runs out of steps may have up to 50 meV left. The size correction (after Kumagai and Oba) uses a static permittivity of 19 to 31 by axis.", "Only its likeliest places were calculated, so a lower one may have been missed. Only the nearest neighbours are listed, so longer bonds may be left out.", "In our tests on seven alkali halides, DD-RSH-CAM's gap was within 0.45 eV of the measured one in five, and 0.8 and 1.3 eV too wide in the two fluorides. So this gap may be too wide, and levels may lie nearer one edge or both than is given.", "The remaining notes are on the crystal's structure and ground state.", "Without spin–orbit coupling, the gap in r²SCAN of a compound of Pb, Bi or Po can be far wider than the real one, as it is in PbTe and Bi₂Te₃.", "With spin–orbit coupling a gap in r²SCAN is usually too narrow, so it needn't be nearer the real one than the gap without."], "caution": "Some of these results are doubtful; see the notes after them.", "values": {"host_band_gap_eV": 8.64, "stable_charges": [1, -1], "transition_levels": [{"charges": "+1/-1", "above_valence_band_eV": 6.23, "below_conduction_band_eV": 2.42}]}, "structure": {"cell": {"a": 9.131, "c": 6.227}, "sites": [["K", "2a", 0, 0, 0], ["Bi", "8g", 0.0552, 0.2998, 0.5072], ["F", "2c", 0, 0.5, 0.25], ["F", "8g", 0.0636, 0.3579, 0.893], ["F", "8g", 0.0879, 0.8561, 0.6723], ["F", "8g", 0.118, 0.7664, 0.2759]], "relaxed_in": "r²SCAN", "starting_structure": "a guess, made by putting other elements into another crystal's structure, and relaxing or resizing it with learned potentials"}, "ground_state": {"method": "r²SCAN", "program": "our DFT code", "energy_above_hull_meV_per_atom": 0, "magnetic_order": "none"}, "notes_on_the_results": {"notes": ["VASP then ran DD-RSH-CAM on three of the defect's structures and on the perfect cell, with the atoms held. Those are the states that were stable in r²SCAN or might become so, and the hybrid hasn't tested any other charge. The valence-band top is the perfect cell's highest level, moved by r²SCAN's step from its k-point to the true top, and the gap of 8.6 eV is DD-RSH-CAM's by our DFT code. These values leave out spin–orbit coupling, which narrows the ground state's gap by 0.80 eV. DD-RSH-CAM's share of exact exchange falls from 100% at short range to 33% at long range, which is the inverse of the crystal's electronic permittivity, and is half way between at 0.4 Å.", "As the Fermi level rises through the gap, the defect's charge goes from +1 to −1. (+1/−1) lies 6.23 eV above the valence-band top and 2.42 eV below the conduction-band bottom. It takes more than one electron at once (negative U), and there the charge 0 lies 0.50 eV higher.", "Counting from the valence-band top, the study from r²SCAN's energies, in HSE06's gap of 6.6 eV, has (+1/−1) at 4.61 eV. That puts (+1/−1) 1.99 eV below HSE06's conduction-band bottom.", "At a charge of +1, it has 2 F at 1.08 to 1.20 Å. At a charge of −1, it has 1 Bi at 1.79 Å and 1 K at 2.67 Å.", "At a charge of +1, DD-RSH-CAM leaves a force of 1.4 eV/Å, net of any in the perfect cell, on an atom, so that state might gain up to some tenths of an eV by relaxing."]}, "run_times": {"this_property": ["Our DFT code, r²SCAN DFPT permittivity and Born charges with their ground state (18 atoms, 32 k-points, further k-points of its own for the field's response): 6 s on 16 vCPUs (AMD EPYC).", "Our DFT code, RPA@r²SCAN dielectric matrix at one q-point with its ground state (18 atoms, 3 k-points, 1,083 empty bands, 150 eV screening cutoff): 56 s on 16 vCPUs (Intel Xeon).", "Our DFT code, DD-RSH-CAM single point (18 atoms, 3×3×3 k-mesh): 66 s on 16 vCPUs (Intel Xeon).", "Our DFT code, DD-RSH-CAM's screened stand-in single point with band energies (18 atoms, 3×3×3 k-mesh, bands at 3 k-points): 1.9 min on 16 vCPUs (Intel Xeon).", "Our DFT code, HSE06 single point with band energies (18 atoms, 3×3×3 k-mesh, bands at 3 k-points): 64 s on 16 vCPUs (Intel Xeon).", "Our DFT code, r²SCAN single point with band energies (18 atoms, 5×5×5 k-mesh, bands at 4 k-points): 26 s on 4 vCPUs (Intel Xeon).", "Our DFT code, r²SCAN DFPT Γ-point phonons, permittivity and Born charges with their ground state (18 atoms, 32 k-points, further k-points of its own for the field's response): 33 s on 16 vCPUs (AMD EPYC).", "pydefect, finite-size charge corrections, 14 runs: 2 to 4 s each on 4 vCPUs, summing to 36 s.", "Its runs, timed or not, include those on the perfect crystal, and the semilocal search for the defect's structures."]}}